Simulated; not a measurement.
{"step": "SiCl3OH* → SiCl3* + OH*", "face": "Mo₃Si(110)", "about": "Part of a network of reactions for the thermal atomic layer deposition of Mo3Si on itself. The slab was cut from the crystal at rev-vdW-DF2's lattice (a = 4.891 Å), and is 6.7 Å thick, with its lowest 44% of atoms held and Si outermost. In rev-vdW-DF2 it had the lowest surface energy of 15 endings of 5 low-index faces that aren't polar, each in its smallest cell, at chemical potentials midway between those of the film's equilibria with its two neighbouring solids. In rev-vdW-DF2's tests of this slab with Cl, CO and an adatom, a finer k-mesh than the energies' moved an energy of adsorption by up to 0.008 eV (0.5%), a wider cell (where the site was the same) by 0.005 eV (0.3%), and more held layers by 0.05 eV (3.1%), where the percentages are of those energies' mean size.", "method": "Plane-wave PAW DFT in our DFT code. rev-vdW-DF2 made the structures and vibrations, from starts that learned potentials proposed, and r²SCAN+rVV10, optB88-vdW and RPBE are single points on those structures. optB88-vdW is close kin to rev-vdW-DF2, so their agreement shows little, and RPBE has no dispersion, so it binds large fragments too weakly. A star marks what is adsorbed. Each fragment is alone in its cell on a clean face, where a film that grows is crowded and rough. Energies are electronic, with no zero-point energy unless they say so. The slab is Mo48Si24, with its lowest 32 atoms held, in a cell of 1.35 nm² by 25 Å, with a dipole correction. Its k-mesh is 2×2 shifted for structures and 3×3 shifted for energies, which are extrapolated from a Gaussian smearing of 0.2 eV. Each energy had a search for lower electronic states. rev-vdW-DF2's also tested for a magnet, and the other methods have spin only where it found one. Wavenumbers are with the slab held still, so by the reduced mass the stretch of a bond to one of its atoms is too low, by up to about half where that atom is much the lighter. Reactants and products are each at their lowest found, and apart, from runs that aren't among those timed here. For a metal complex that any cycle doses, a whole silane, H2, O2, O3 and N2O, that is only among the forms in which it lands from the gas. Free molecules and solids were relaxed in rev-vdW-DF2 too, in cells and meshes of their own, and each method has one cutoff for them and the slab. Atoms count as bonded within 1.22 times the sum of their covalent radii plus 0.1 Å, and hollows of different stacking aren't told apart.", "search": "The learned potential PET-MAD began 18 scans and 40 guesses with the bonds half made, and refined the lowest, which it also tried at 24 other places. Another learned potential climbed from 32 copies of the lowest tops. DFT tried 1 of the lowest paths, and a lower one may exist. Moves between sites and conformers are taken to be faster than the step. One calculator jumped between all these structures, which is the likely cause of any warning on its trajectory's energy.", "known_errors": ["Against 15 barriers of small molecules on Ru, Rh, Ir and NiAl, derived from measurements (three are those of functionals that match molecular beams, one of them RPBE), the mean absolute error was 0.41 eV (46% of the mean size) in rev-vdW-DF2, 0.50 (55%) in r²SCAN+rVV10, 0.35 (39%) in optB88-vdW and 0.16 (18%) in RPBE. On average rev-vdW-DF2 put the 7 from the gas 0.56 eV (77%) too low, the 5 splittings on the surface 0.29 eV (31%) too low and the 3 recombinations 0.28 eV (22%) too high. In rev-vdW-DF2, 29 differences between them of over 0.2 eV (0.87 on average) were 58% off, and 86% had the right sign. So rev-vdW-DF2 missed our pass mark (0.2 eV and 25%, with differences under 50% off and 85% right in sign). RPBE met it. Trends between faces are barely tested. No measured case had a halogen, a precursor or a large ligand, or was on Mo or a silicide.", "A random 162 steps were searched again on PET-MAD alone, about three times as hard and from another seed. In rev-vdW-DF2 its top was over 0.1 eV lower (about 14% of a typical barrier) in 24, and that much higher in 11. Only 10 of the lower ones were converged saddles that lead to the products, and those were at most 0.5 eV lower.", "As a test of the program alone, VASP made r²SCAN+rVV10 single points on the same structures for 1099 steps of smaller fragments without spin. Its barriers differed from our DFT code's by a mean 0.004 eV (0.6% of their mean size), and by at most 0.03."], "outcome": "The top is a saddle that was converged on DFT's forces, with a negative curvature along its mode. DFT relaxations from its two sides gave the structures before and after it. Those could stop at 0.05 eV/Å, so either may be a shelf and no true minimum. It's the highest point of a path of several stages, not all of which DFT followed.", "top_above_the_reactants_eV": {"rev-vdW-DF2": 0.27, "r²SCAN+rVV10": 0.45, "optB88-vdW": 0.3, "RPBE": 0.6, "range": "0.33 eV, 81% of their mean size (0.18 eV without RPBE)"}, "top_above_the_free_molecule_eV": {"rev-vdW-DF2": -0.31, "r²SCAN+rVV10": -0.2, "optB88-vdW": -0.38, "RPBE": 0.86, "range": "1.24 eV, 283% of their mean size (0.18 eV without RPBE)", "signs": "differ, but only by RPBE's"}, "reaction_energy_eV": {"rev-vdW-DF2": -0.66, "r²SCAN+rVV10": -0.44, "optB88-vdW": -0.61, "RPBE": -0.51, "range": "0.22 eV, 40% of their mean size (0.22 eV without RPBE)", "signs": "agree"}, "rates": {"about": "By transition-state theory, at kT/h over the highest in free energy of the top and the two sides, with no tunnelling, diffusion or count of equivalent paths. Where two fragments meet, a constant is per site, and is to be multiplied by both coverages. The adsorbate's atoms vibrate harmonically on a rigid slab, with imaginary modes and those under 50 cm⁻¹ raised to that, which understates the entropy of what is loosely bound.", "°C": [200, 300, 400], "forward": {"rev-vdW-DF2_zero_point_change_to_the_top_eV": -0.02, "rev-vdW-DF2_prefactor_over_the_top_at_300_°C_per_s": "5.8e+11", "log10_rate_constant_per_s": {"rev-vdW-DF2": [9.1, 9.5, 9.9], "r²SCAN+rVV10": [7.1, 8.0, 8.5], "optB88-vdW": [8.8, 9.3, 9.7], "RPBE": [5.5, 6.6, 7.4], "range": [3.6, 2.9, 2.5], "range_without_RPBE": [2.0, 1.5, 1.4]}}, "backward": {"rev-vdW-DF2_zero_point_change_to_the_top_eV": 0.02, "rev-vdW-DF2_prefactor_over_the_top_at_300_°C_per_s": "5.6e+11", "log10_rate_constant_per_s": {"rev-vdW-DF2": [1.7, 3.4, 4.6], "r²SCAN+rVV10": [2.1, 3.8, 4.9], "optB88-vdW": [1.9, 3.6, 4.8], "RPBE": [-0.3, 1.8, 3.2], "range": [2.4, 2.0, 1.7], "range_without_RPBE": [0.4, 0.4, 0.3]}}, "from_the_gas": {"about": "Of an ideal gas that is trapped at every collision, and then either leaves or takes this step, on 15 sites a nm².", "collisions_per_site_and_s_at_10_Pa": [6600.0, 6000.0, 5500.0], "log10_chance_per_collision": {"rev-vdW-DF2": [-2.4, -2.8, -3.1], "r²SCAN+rVV10": [-3.5, -3.7, -3.9], "optB88-vdW": [-1.7, -2.2, -2.6], "RPBE": [-14.8, -13.1, -11.8], "range": [13.1, 10.9, 9.2], "range_without_RPBE": [1.8, 1.5, 1.3]}}}, "in_rev-vdW-DF2": {"apart": {"SiCl3OH*": "O to 1 Mo", "SiCl3*": "Si to 1 Mo; Cl to 1 Mo", "OH*": "O to 1 Si"}, "along_the_path": {"before": {"eV_against_the_top_on_the_structures_mesh": -0.11, "parting_O1–Si3_Å": 1.86, "bonded": "O to 1 Mo; Si to 1 Si; Cl to 1 Mo"}, "top": {"eV_against_the_top_on_the_structures_mesh": 0.0, "parting_O1–Si3_Å": 2.38, "bonded": "O to 1 Mo; Si to 1 Si; Cl to 1 Mo"}, "after": {"eV_against_the_top_on_the_structures_mesh": -0.05, "parting_O1–Si3_Å": 3.01, "bonded": "O to 1 Mo; Si to 1 Si; Cl to 1 Mo"}}, "at_the_top": {"bonds_to_the_slab_Å": {"O1–Mo(s)": [2.04], "Si3–Si(s)": [2.32], "Cl4–Mo(s)": [2.7]}, "own_bonds_Å": {"O1–H2": 0.97, "Si3–Cl4": 2.15, "Si3–Cl5": 2.08, "Si3–Cl6": 2.12}, "bader_charge_e": -0.89, "bader_charges_e": {"O1": -1.14, "H2": 0.55, "Si3": 1.83, "Cl4": -0.69, "Cl5": -0.71, "Cl6": -0.73}, "work_function_eV": {"clean": 4.7, "with_it": 5.02}, "d_band_centre_of_the_bonded_atoms_when_clean_eV": -0.28, "largest_move_of_a_slab_atom_Å": 0.21, "wavenumbers_cm-1": "95i 47 52 71 116 121 148 187 196 234 261 397 431 469 488 533 820 3628", "structure_Å": "O1 0.00 0.00 1.57; H2 0.52 -0.66 2.06; Si3 1.08 2.00 2.25; Cl4 -0.93 2.75 2.19; Cl5 1.52 0.81 3.89; Cl6 2.09 3.78 2.84; Mo(s) -0.13 -0.41 -0.42; Si(s) 1.59 1.91 -0.01; Mo(s) -0.95 2.72 -0.51"}}, "notes": ["SiCl3OH* is taken as it lands from the gas, with no full bond from its Si to the slab. A form with one may be much lower, and may be the one in which it lands on another face.", "In RPBE the reactant lies above the free molecule at this structure, so that method's rates here mean little."], "run_times": ["a search for a fragment's poses with the learned potential PET-MAD (78 atoms): 631 s on 16 vCPUs (AMD EPYC).", "a search for a step's saddles with the learned potential PET-MAD (78 atoms): 1,933 s on 16 vCPUs (AMD EPYC).", "rev-vdW-DF2 search for a saddle and its ends in our DFT code, with the learned potential PET-MAD choosing the steps (78 atoms): 404 s on 16 vCPUs (AMD EPYC).", "rev-vdW-DF2 relaxation of a slab in our DFT code (72 atoms): 31 s on 16 vCPUs (AMD EPYC).", "rev-vdW-DF2 single point on a slab in our DFT code, with a search for lower electronic states, 3 runs (72 to 78 atoms): 15 to 461 s each on 16 vCPUs (AMD EPYC).", "r²SCAN+rVV10 single point on a slab in our DFT code, with a search for lower electronic states, 2 runs (72 to 78 atoms): 108 to 167 s each on 16 vCPUs (AMD EPYC).", "optB88-vdW single point on a slab in our DFT code, with a search for lower electronic states, 2 runs (72 to 78 atoms): 43 to 79 s each on 16 vCPUs (AMD EPYC).", "RPBE single point on a slab in our DFT code, with a search for lower electronic states, 2 runs (72 to 78 atoms): 35 to 60 s each on 16 vCPUs (AMD EPYC).", "searches for saddles and their ends with a learned potential, and not DFT (78 atoms): 27 s on one shared H100.", "rev-vdW-DF2 force constants of an adsorbate by finite differences in our DFT code (78 atoms): 796 s on 16 vCPUs (AMD EPYC)."]}